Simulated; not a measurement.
{"formula": "NdPO4", "space_group": "P2_1/c", "property": "the electronic and static permittivities, Born charges and optical vibrations at Γ", "method": {"name": "the dielectric response, starting from the crystal as relaxed in r²SCAN+rVV10", "program": "our DFT code", "run_in": "r²SCAN+rVV10", "as_run": ["Our DFT code calculated the response to a field by perturbation theory in r²SCAN, and the vibrations at Γ from displacements in r²SCAN+rVV10, for the relaxed crystal."], "by_quantity": ["birefringence: r²SCAN, of the electrons alone, at long wavelengths; in size", "electronic permittivity: r²SCAN", "refractive index: r²SCAN, of the electrons alone, at long wavelengths"], "in_general": "Perturbation theory gives the electronic permittivity and, except in most magnets, the Born charges. Where it can't take the ground state's functional, another stands in. Harmonic vibrations give the ions' part. Against measurements, r²SCAN's electronic permittivity was typically 5% off (HSE06's 2%), at worst 31% high or 66% low, and the top frequency 3%. Across 120 crystals, r²SCAN's static permittivity was typically 4% off below 20, and 21% above. Our DFT code gives the electrons' response and force constants. A repeat uses VASP. Our own scripts take slopes where runs give only forces or Berry phases, impose symmetry and sum rules, find the modes, and apply Gonze and Lee's formulas.", "caveats": ["Our PAW files hold the 4f electrons of Nd in the core, as those of a trivalent ion, so its 4f moments and levels are left out unless a method treats that shell by name."]}, "notes": ["Our DFT code calculated the response to a field by perturbation theory in r²SCAN, and the vibrations at Γ from displacements in r²SCAN+rVV10, for the relaxed crystal."], "values": {"electronic_permittivity": "3.32 (in r²SCAN)", "static_permittivity": 10.5, "refractive_index": "1.823 (in r²SCAN)", "birefringence": "0.068 (in r²SCAN)", "lowest_optical_vibration_at_Γ_in_cm⁻¹": 87, "highest_vibration_at_Γ_without_the_longitudinal_shift_in_cm⁻¹": 1103, "highest_vibration_at_Γ_with_the_longitudinal_shift_in_cm⁻¹": 1181}, "structure": {"cell": {"a": 6.394, "b": 6.956, "c": 8.133, "beta": 126.4}, "sites": [["Nd", "4e", 0.1801, 0.1579, 0.2809], ["P", "4e", 0.3111, 0.6629, 0.1971], ["O", "4e", 0.118, 0.6664, 0.6187], ["O", "4e", 0.1935, 0.505, 0.2516], ["O", "4e", 0.3348, 0.606, 0.0259], ["O", "4e", 0.4101, 0.213, 0.124]], "relaxed_in": "r²SCAN+rVV10", "starting_structure": "a measured one from the Crystallography Open Database"}, "notes_on_the_results": {"notes": ["Electronic permittivity ε∞, with the ions held: 3.24 along b, and from 3.25 to 3.49 in the plane of a and c, with a mean of 3.32. Well below the gap and above the vibrations, the mean gives a refractive index of 1.823, and the birefringence is 0.068.", "Born charges in e, as means over directions: Nd +4.11, P +3.60 (principal values +3.30, +3.37 and +4.13), O1 −1.95 (principal values −2.57, −1.76 and −1.52), O2 −1.93 (principal values −2.84, −1.90 and −1.07), O3 −1.93 (principal values −2.69, −1.83 and −1.25), O4 −1.90 (principal values −2.69, −1.94 and −1.05).", "Static permittivity, with the ions free and the cell held: 9.39 along b, and from 9.98 to 12.3 in the plane of a and c, with a mean of 10.5. Of the 7.22 that the ions add to the mean, 1.36 comes from the vibration at 211 cm⁻¹ (kinetic energy 52% O and 41% Nd), 0.96 from that at 163 cm⁻¹ (73% O and 18% Nd) and 0.93 from that at 187 cm⁻¹ (69% O and 21% Nd). The lowest vibration that adds 0.1 or more is at 94 cm⁻¹ (82% Nd and 14% O), and adds 0.13. The polar vibrations' mean frequency, weighted by what each adds and taken over inverse squares, is 191 cm⁻¹.", "Optical vibrations at Γ, without the longitudinal shift, run from 87 to 1103 cm⁻¹, and number 69. The lowest one's kinetic energy is 72% Nd and 24% O, and the highest one's 59% O and 41% P. With the field that a long polar wave brings, the highest frequency in any direction is 1181 cm⁻¹."]}, "run_times": {"this_calculation": ["Our DFT code, r²SCAN+rVV10 finite-difference Γ-point phonons with their ground state (24 atoms, 36 k-points): 15 min on 16 vCPUs (AMD EPYC).", "Our DFT code, r²SCAN DFPT permittivity and Born charges with their ground state (24 atoms, 36 k-points): 53 s on 16 vCPUs (AMD EPYC).", "Together these used 4.3 vCPU-hours."]}}